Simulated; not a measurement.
{"formula": "Pb5(AsO4)3Cl", "space_group": "P6_3/m", "property": "Bader charges", "method": {"name": "r²SCAN, with Bader's analysis of the density", "program": "our DFT code", "known_error": "In our tests on over 100 crystals, our DFT code's and VASP's mean charges of an element differed by 0.01 e in the median, and by about 0.3 e at most, in perchlorates, where our DFT code's match a calculation with all the electrons."}, "notes": ["A Bader charge is not an oxidation state: in a salt it's usually smaller, and in an alloy it also counts how the atoms share the space.", "Our own script averages the atoms' charges, and gives any maximum of the density on a bond between two like atoms of a non-metal or metalloid to those atoms.", "The values leave out spin–orbit coupling.", "The remaining notes are on the crystal's structure and ground state.", "The gap in r²SCAN is typically 20 to 30% too narrow, by our tests.", "With spin–orbit coupling a gap in r²SCAN is usually too narrow, so it needn't be nearer the real one than the gap without."], "caution": "The crystal's structure or ground state is in some doubt; see the notes after the results.", "values": {"mean_charges_e": {"Pb": 1.49, "As": 2.77, "O": -1.25, "Cl": -0.74}, "mean_basin_volumes_Å3": {"Pb": 21.5, "As": 8.0, "O": 15.2, "Cl": 26.9}}, "structure": {"cell": {"a": 10.334, "c": 7.372}, "sites": [["Pb", "4f", "1/3", "2/3", 0.0062], ["Pb", "6h", 0.2561, 0.0159, 0.25], ["As", "6h", 0.4102, 0.382, 0.25], ["O", "6h", 0.1585, 0.662, 0.25], ["O", "6h", 0.5185, 0.1198, 0.25], ["O", "12i", 0.092, 0.3594, 0.5673], ["Cl", "2b", 0, 0, 0]], "relaxed_in": "r²SCAN", "starting_structure": "a measured one from the Crystallography Open Database"}, "ground_state": {"method": "r²SCAN", "program": "our DFT code", "energy_above_hull_meV_per_atom": 0, "magnetic_order": "none"}, "notes_on_the_results": {"notes": ["The remaining notes are on the crystal's structure and ground state.", "The ground state's band edges weren't searched for again with spin–orbit coupling, so its gap with that may be too wide."]}, "run_times": {"this_property": ["Our DFT code, r²SCAN single point with Bader charges (42 atoms, 80 k-points): 27 s on 16 vCPUs (AMD EPYC)."]}}